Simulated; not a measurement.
{"formula": "Ho", "space_group": "P6_3/mmc", "property": "the elastic constants, and the bulk, shear and Young's moduli, in a hybrid", "method": {"name": "small strains in a hybrid, starting from the crystal as relaxed in r²SCANh", "program": "dft", "run_in": "r²SCANh", "as_run": ["There are no reliable elastic constants in r²SCANh. The change in r²SCAN's energies between the two k-meshes doesn't fit a stress that is linear in the strain, so it can't correct for the coarse k-mesh."], "in_general": "The crystal is strained slightly along each independent direction, in the hybrid that relaxed it and its own magnetic order. Each cell's atoms are relaxed on a coarse k-mesh, and r²SCAN's change of stress on a fine one corrects for that, except in a magnetic or correlated insulator, or where a strain nearly closes r²SCAN's gap. The moduli are Hill's means at 0 K. The DFT code relaxes the crystal and each strained cell's atoms, and gives the stresses. Our own scripts combine them and fit the constants.", "caveats": ["Those differ slightly, which adds to the error of any difference between the runs, and can by itself fail a check.", "Our PAW files hold the 4f electrons of Ho in the core, as those of a trivalent ion, so its 4f moments and levels are left out unless a method treats that shell by name."]}, "caution": "Some of these results are doubtful; see the notes after them.", "values": {"bulk_modulus_in_GPa": null, "shear_modulus_in_GPa": null, "Young's_modulus_in_GPa": null}, "structure": {"cell": {"a": 3.58, "c": 5.774}, "sites": [["Ho", "2c", "1/3", "2/3", 0.25]], "relaxed_in": "r²SCANh", "starting_structure": "a measured one from the Crystallography Open Database"}, "notes_on_the_results": {"notes": ["There are no reliable elastic constants in r²SCANh. The change in r²SCAN's energies between the two k-meshes doesn't fit a stress that is linear in the strain, so it can't correct for the coarse k-mesh.", "A linear fit to the stresses all the same gives, in GPa, C₁₁ = 93.9, C₁₂ = 30.2, C₁₃ = 14.2, C₃₃ = 93.8, C₄₄ = 32.5 (atoms relaxed under strains of about 2%, x along a and y in the plane of a and b). Hill's mean of those gives a bulk modulus of 44.2 GPa and a shear modulus of 34.0 GPa. These numbers may be far off, and don't count as results."]}, "run_times": {"this_calculation": ["r²SCAN relaxation in a fixed cell for the elastic constants, 5 runs (2 atoms, 7,406 k-points, spin-polarised): from 16 s (1 step) to 91 s (3 steps) on 16 vCPUs, summing to 3.9 min.", "r²SCANh relaxation in a fixed cell for the elastic constants, 5 runs (2 atoms, 847 k-points, spin-polarised, 1 step): 1.9 to 13 min each on 16 vCPUs, summing to 26 min.", "r²SCAN single point for the elastic constants, 8 runs (2 atoms, spin-polarised): from 19 s (847 k-points) to 67 s (1,176 k-points) on 4 vCPUs (AMD EPYC), summing to 4.7 min.", "r²SCAN single point for the elastic constants, 3 runs (2 atoms, 7,406 k-points, spin-polarised): 61 to 67 s each on 4 vCPUs (AMD EPYC), summing to 3.2 min.", "r²SCAN single point for the elastic constants, 2 runs (2 atoms, 7,406 k-points, spin-polarised): 39 to 41 s each on 16 vCPUs (AMD EPYC).", "r²SCANh single point for the elastic constants, 3 runs (2 atoms, 1,176 k-points, spin-polarised): 2.6 to 19 min each on 16 vCPUs, summing to 27 min.", "r²SCANh single point for the elastic constants, unfinished (2 atoms, 1,176 k-points, spin-polarised): 5.0 h on 16 vCPUs (AMD EPYC).", "Together these used 96 vCPU-hours."]}}